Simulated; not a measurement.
{"formula": "PdIrVO6", "space_group": "P-31c", "property": "Bader charges", "method": {"name": "r²SCAN, with Bader's analysis of the density", "program": "our DFT code", "known_error": "In our tests on over 100 crystals, our DFT code's and VASP's mean charges of an element differed by 0.01 e in the median, and by about 0.3 e at most, in perchlorates, where our DFT code's match a calculation with all the electrons."}, "notes": ["A Bader charge is not an oxidation state: in a salt it's usually smaller, and in an alloy it also counts how the atoms share the space.", "Our own script averages the atoms' charges, and gives any maximum of the density on a bond between two like atoms of a non-metal or metalloid to those atoms.", "The values leave out spin–orbit coupling.", "The remaining notes are on the crystal's structure and ground state.", "The ground state's two gaps alone don't show whether spin–orbit coupling has inverted the bands.", "With spin–orbit coupling a gap in r²SCAN is usually too narrow, unless the bands are inverted, so it needn't be nearer the real one than the gap without."], "caution": "The crystal's structure or ground state is in some doubt; see the notes after the results.", "values": {"mean_charges_e": {"Pd": 1.5, "Ir": 1.83, "V": 2.27, "O": -0.93}, "mean_basin_volumes_Å3": {"Pd": 11.4, "Ir": 11.6, "V": 6.2, "O": 10.5}}, "structure": {"cell": {"a": 4.865, "c": 8.974}, "sites": [["Pd", "2b", 0, 0, 0], ["Ir", "2c", "1/3", "2/3", 0.25], ["V", "2d", "2/3", "1/3", 0.25], ["O", "12i", 0.0157, 0.3506, 0.6293]], "relaxed_in": "r²SCAN", "starting_structure": "a calculated one from the Alexandria database"}, "ground_state": {"method": "r²SCAN", "program": "our DFT code", "energy_above_hull_meV_per_atom": 92, "magnetic_order": "none"}, "notes_on_the_results": {"notes": ["The remaining notes are on the crystal's structure and ground state.", "In r²SCAN, a gap as narrow as this crystal's is often half the real one, or less."]}, "run_times": {"this_property": ["Our DFT code, r²SCAN single point with Bader charges (18 atoms, 320 k-points): 39 s on 4 vCPUs (Intel Xeon)."]}}